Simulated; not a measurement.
{"formula": "C16H12F5NO2", "space_group": "P2_1", "property": "effective masses", "method": {"name": "r²SCAN+rVV10 without spin–orbit coupling or phonons, as the bare bands' conductivity masses, averaged over each edge's carriers at 300 K", "program": "The DFT code and BoltzTraP2 26.3.1"}, "notes": ["A carrier's mass is the harmonic mean over directions.", "The distance to the next band is the least at one k-point, among the states within 0.1 eV of the edge.", "A density-of-states mass gives the effective density of states at 300 K, and can lie under the conductivity mass where a band isn't parabolic.", "Values are capped at 50 mₑ. A heavier mass is only rough, and the interpolation's noise can make it far too light.", "Coordinates of k are in the reciprocal axes of the conventional cell.", "The remaining notes are on the crystal's structure and ground state.", "In a crystal of molecules, the gap in r²SCAN+rVV10 was typically 35 to 45% narrower than by G₀W₀ in our tests."], "values": {"electron_mass_mₑ": 16, "electron_masses_by_direction_mₑ": {"along a": 5.7, "along b": "over 50", "normal to the ab plane": "over 50"}, "electron_density_of_states_mass_mₑ": 12, "effective_density_of_conduction_states_at_300_K_per_cm3": 1.1e+21, "conduction_bottom_at": "zone-boundary point k = (0, 0, 0.5)", "distance_to_the_next_conduction_band_eV": 0.0, "hole_mass_mₑ": 12, "hole_masses_by_direction_mₑ": {"along a": 4.8, "along b": 21, "normal to the ab plane": "over 50"}, "hole_density_of_states_mass_mₑ": 8.0, "effective_density_of_valence_states_at_300_K_per_cm3": 5.7e+20, "valence_top_at": "Γ", "distance_to_the_next_valence_band_eV": 0.0}, "structure": {"cell": {"a": 4.701, "b": 10.259, "c": 14.524, "beta": 96.96}, "sites": [["C", "2a", -0.0106, 0, 0.2805], ["C", "2a", 0.0332, 0.1264, 0.4282], ["C", "2a", 0.0899, 0.1403, 0.9722], ["C", "2a", 0.0976, 0.116, 0.3369], ["C", "2a", 0.1194, 0.2133, 0.1367], ["C", "2a", 0.1304, 0.6671, 0.3944], ["C", "2a", 0.1385, 0.2297, 0.4841], ["C", "2a", 0.1579, 0.1466, 0.8821], ["C", "2a", 0.2152, 0.2221, 0.042], ["C", "2a", 0.2655, 0.2132, 0.3027], ["C", "2a", 0.318, 0.3221, 0.4503], ["C", "2a", 0.3549, 0.2385, 0.8598], ["C", "2a", 0.3813, 0.3156, 0.3597], ["C", "2a", 0.4085, 0.3146, 0.0173], ["C", "2a", 0.434, 0.9172, 0.6774], ["C", "2a", 0.4779, 0.3236, 0.9275], ["H", "2a", 0.0552, 0.4203, 0.6739], ["H", "2a", 0.0597, 0.5659, 0.3862], ["H", "2a", 0.0976, 0.5514, 0.5457], ["H", "2a", 0.1658, 0.7066, 0.3273], ["H", "2a", 0.1448, 0.9679, 0.2353], ["H", "2a", 0.2082, 0.523, 0.7643], ["H", "2a", 0.2335, 0.8753, 0.6952], ["H", "2a", 0.3294, 0.6718, 0.4417], ["H", "2a", 0.4074, 0.3994, 0.496], ["H", "2a", 0.3811, 0.9937, 0.6261], ["H", "2a", 0.4583, 0.4616, 0.2594], ["H", "2a", 0.4663, 0.7206, 0.8041], ["O", "2a", 0.0839, 0.2473, 0.5729], ["O", "2a", 0.1385, 0.7071, 0.8569], ["N", "2a", 0.326, 0.2117, 0.2091], ["F", "2a", 0.0396, 0.0635, 0.8181], ["F", "2a", 0.0967, 0.5494, 1.0093], ["F", "2a", 0.3387, 0.9142, 0.0946], ["F", "2a", 0.4255, 0.2451, 0.774], ["F", "2a", 0.5244, 0.4014, 0.0788]], "relaxed_in": "r²SCAN+rVV10", "starting_structure": "a measured one from the Crystallography Open Database"}, "ground_state": {"method": "r²SCAN+rVV10", "program": "dft", "energy_above_hull_meV_per_atom": 332, "magnetic_order": "none"}, "notes_on_the_results": {"notes": ["Electrons, whose edge lies at the zone-boundary point k = (0, 0, 0.5): 5.65 mₑ along a, 150 along b and 820 normal to the ab plane, with a harmonic mean of 16.2. Their density-of-states mass, with all bands and valleys, is 12.1 mₑ. At the edge's own wavevector, the next band lies 0.02 eV higher. Among the states within 0.1 eV of the edge, that vertical distance falls to zero.", "The valence band comes within 0.02 eV of its top at the zone-boundary point k = (0, 0, 0.5) too.", "Holes, whose edge lies at Γ: 4.77 mₑ along a, 21.0 along b and over 1800 normal to the ab plane, with a harmonic mean of 11.6. Their band comes within 0.02 eV of that edge at the zone-boundary point k = (0, 0, 0.5), where the gap counts as direct. Their density-of-states mass, with all bands and valleys, is 8.00 mₑ. At the edge's own wavevector, the next band lies 0.05 eV lower. Among the states within 0.1 eV of the edge, that vertical distance falls to zero.", "The remaining notes are on the crystal's structure and ground state.", "Its volume ends 6% smaller than in the measured structure from which it began. The calculation leaves out thermal and zero-point expansion."], "on_the_method": {"known_error": "We have no test on crystals of molecules or on bands as narrow as its electrons' and holes', whose masses depend strongly on the functional, and whose real carriers often hop as small polarons."}}, "run_times": {"this_property": ["r²SCAN+rVV10 single point with band energies, 5 runs (72 atoms, 16 k-points): from 11 s (bands at 1 k-point) to 3.2 min (bands at 320 k-points) on 16 vCPUs, summing to 6.7 min.", "BoltzTraP2, band interpolation and Boltzmann transport (72 atoms, 5 bands, 78 irreducible k-points): 2 s on 4 vCPUs (AMD EPYC).", "Together these used 1.8 vCPU-hours."]}}